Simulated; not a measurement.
{"formula": "Ba3Ho2P4S16", "space_group": "Pbcn", "property": "relaxed structure and ground state", "method": {"name": "SCAN", "program": "VASP 6.6.1", "in_general": "The crystal is relaxed with density functional theory in VASP, a plane-wave PAW code, using SCAN, a meta-GGA functional, with spin. DFT starts from a learned potential's guess (PET-MAD or PET-OMat) where that lies near the starting structure, and from the starting structure too where the guess goes far. A few collinear magnetic orders are tried wherever a moment survives, and the relaxation keeps the starting symmetry unless such an order lowers it. All this is at 0 K, for perfectly ordered crystals, without zero-point energy, spin–orbit coupling, a Hubbard U or long-range dispersion forces. VASP gives the energies, forces and stresses, and our own optimiser moves the atoms and the cell, with the stress corrected for the finite cutoff.", "caveats": ["Holding 4f in the core can leave false steps in formation energy against La and Lu, which keep it in the valence. We haven't measured them in SCAN. A frozen 4f shell overstates the lanthanides' contraction. In our r²SCAN tests against measured cells, insulators' volumes were typically 2% too large with Pr or Nd and 1 to 2% too small with Dy to Tm, against 0.5% too large with Y, La or Lu.", "Our PAW files hold the 4f electrons of Ho in the core, as those of a trivalent ion, so its 4f moments and levels are left out unless a method treats that shell by name."]}, "notes": ["Ho is calculated as trivalent, with its 4f electrons held in the core, so their moment and levels are left out.", "Holding 4f in the core can leave false steps in formation energy against La and Lu, which keep it in the valence. We haven't measured them in SCAN. A frozen 4f shell overstates the lanthanides' contraction. In our r²SCAN tests against measured cells, insulators' volumes were typically 2% too large with Pr or Nd and 1 to 2% too small with Dy to Tm, against 0.5% too large with Y, La or Lu."], "structure": {"cell": {"a": 19.207, "b": 10.291, "c": 12.655}, "sites": [["Ba", "4c", 0, 0.1172, 0.25], ["Ba", "8d", 0.2265, 0.2104, 0.609], ["Ho", "8d", 0.0734, 0.3724, 0.8873], ["P", "8d", 0.1023, 0.4943, 0.1398], ["P", "8d", 0.1307, 0.0638, 0.9517], ["S", "8d", 0.0162, 0.3873, 0.0985], ["S", "8d", 0.0321, 0.1216, 0.915], ["S", "8d", 0.0685, 0.3214, 0.6709], ["S", "8d", 0.1465, 0.071, 0.1123], ["S", "8d", 0.1495, 0.1146, 0.3947], ["S", "8d", 0.1517, 0.4323, 0.2691], ["S", "8d", 0.1667, 0.4948, 0.5137], ["S", "8d", 0.1912, 0.2092, 0.8857]], "relaxed_in": "SCAN", "starting_structure": "a measured one from the Crystallography Open Database", "before_relaxation": {"space_group": "Pbcn", "cell": {"a": 19.088, "b": 10.248, "c": 12.565}, "sites": [["Ba", "4c", 0, 0.1194, 0.25], ["Ba", "8d", 0.2275, 0.2105, 0.6114], ["Ho", "8d", 0.0733, 0.372, 0.8869], ["P", "8d", 0.1023, 0.4949, 0.1396], ["P", "8d", 0.131, 0.0621, 0.9515], ["S", "8d", 0.0157, 0.3869, 0.0988], ["S", "8d", 0.0315, 0.1194, 0.9145], ["S", "8d", 0.0691, 0.3194, 0.6691], ["S", "8d", 0.1469, 0.0697, 0.113], ["S", "8d", 0.1502, 0.1173, 0.3942], ["S", "8d", 0.1522, 0.4328, 0.2698], ["S", "8d", 0.1677, 0.494, 0.5137], ["S", "8d", 0.1921, 0.2078, 0.8853]]}}, "values": {"volume_Å3_per_atom": 25.01, "density_g_per_cm3": 3.66, "formation_energy_eV_per_atom": -1.382, "band_gap_eV": 2.75, "least_direct_gap_eV": 2.77, "magnetic_order_without_4f_moments": "none"}, "measured": ["The calculation began from the structure of COD 4000673 (Klawitter et al., Chemistry of Materials, 2005, doi:10.1021/cm051860n)."], "notes_on_the_results": {"notes": ["Relaxed Ba₃Ho₂P₄S₁₆: space group Pbcn, 100 atoms in the primitive cell, 25.01 Å³ per atom, 3.66 g/cm³", "Neighbours: Ba1 has 8 S at 3.28 to 3.41 Å [distorted BaS₈ cube]. Ba2 has 9 S at 3.24 to 3.57 Å. Ho has 8 S at 2.72 to 3.02 Å. P1 and P2 have 4 S at 2.00 to 2.07 Å. S1 and S3 have 1 P at 2.04 to 2.05 Å, 2 Ho at 2.79 to 3.02 Å and 1 Ba at 3.34 to 3.39 Å. S2 and S6 have 1 P at 2.00 to 2.04 Å, 1 Ho at 2.72 to 2.92 Å and 1 Ba at 3.28 to 3.42 Å. S4 has 1 P at 2.06 Å and 3 Ba (1 at 3.28, 1 at 3.32 and 1 at 3.34 Å). S5 has 1 P at 2.01 Å and 2 Ba at 3.24 and 3.41 Å. S7 and S8 have 1 P at 2.02 to 2.07 Å, 1 Ho at 2.76 to 2.82 Å and 2 Ba at 3.25 to 3.57 Å. The shortest Ba–P distance is 3.88 Å.", "Formation energy: −1.382 eV per atom, from bcc Ba (space group Im-3m), hcp Ho (space group P6_3/mmc, with weak ferromagnetic 5d moments in SCAN), black P (space group Cmce; measured enthalpies usually start from red P or else from white P, which lies higher) and orthorhombic S₈ (space group Fddd).", "Magnetism: no moments survive from a start with parallel spins. Ho's 4f moment is left out, since its 4f electrons are held in the core.", "Band gap (SCAN): 2.75 eV, indirect, from Γ to a point near k = (0.03, 0.27, 0.27). At their nearest, the two edges' k-points lie 0.21 Å⁻¹ apart. The least direct gap is 2.77 eV, at a point near k = (0, 0, 0.18). Here k is in the reciprocal axes of the conventional cell."]}, "run_times": {"this_calculation": ["The learned potential PET-OMat, first guess at the structure, which DFT may not use (100 atoms): 23 s on 4 vCPUs (AMD EPYC).", "VASP, SCAN single point, 2 runs (100 atoms): 53 min (4 k-points, spin-polarised, light settings) and 67 min (12 k-points) on 16 vCPUs.", "The learned potential PET-OMat, finite-difference Hessian to precondition DFT's relaxation (100 atoms): 23 s on 4 vCPUs (AMD EPYC).", "VASP, SCAN relaxation (100 atoms, 4 k-points, 10 steps): 2.2 h on 32 vCPUs (Intel Xeon).", "VASP, SCAN single point with band energies, unfinished (100 atoms, 4 k-points): 6.0 h on 16 vCPUs (AMD EPYC).", "VASP, SCAN single point with band energies (100 atoms, 12 k-points, bands at 81 k-points): 5.3 h on 32 vCPUs (AMD EPYC).", "Together these used 367 vCPU-hours."]}}